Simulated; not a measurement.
{"formula": "Ca4GdO(BO3)3", "space_group": "Cm", "property": "the elastic constants, and the bulk, shear and Young's moduli", "method": {"name": "small strains, starting from the crystal as relaxed in r²SCAN", "program": "our DFT code", "run_in": "r²SCAN", "as_run": ["Our DFT code strained the relaxed crystal, in r²SCAN."], "in_general": "The cell is strained slightly along each independent direction, its atoms are relaxed, and the elastic constants are read from the stresses, in the ground state's own method and magnetic order. The moduli are Hill's means for a dense polycrystal at 0 K. They say how a perfect crystal gives at first, and nothing of when it yields or breaks. Our DFT code, VASP or ABINIT gives the forces and stresses, and our own scripts fit the constants to them. Outside our DFT code they also relax the atoms, and they correct VASP's stress for its cutoff."}, "notes": ["Our DFT code strained the relaxed crystal, in r²SCAN."], "structure": {"cell": {"a": 8.076, "b": 15.999, "c": 3.553, "beta": 101.31}, "sites": [["Ca", "4b", 0, 0.1127, 0], ["Ca", "4b", 0.1228, 0.3174, 0.3295], ["Gd", "2a", 0.3592, 0, 0.6727], ["B", "2a", 0.7341, 0, 0.3733], ["B", "4b", 0.3095, 0.1944, 0.7552], ["O", "2a", 0.1855, 0, 0.0923], ["O", "2a", 0.5599, 0, 0.2767], ["O", "4b", 0.1522, 0.1718, 0.5575], ["O", "4b", 0.3201, 0.4253, 0.4213], ["O", "4b", 0.328, 0.2689, 0.9504], ["O", "4b", 0.4474, 0.1429, 0.7528]], "relaxed_in": "r²SCAN", "starting_structure": "a measured one from the Crystallography Open Database"}, "values": {"bulk_modulus_in_GPa": 108, "shear_modulus_in_GPa": 44, "Young's_modulus_in_GPa": 115}, "notes_on_the_results": {"notes": ["Elastic constants in GPa (atoms relaxed under strains of about 1%, x along a and y in the plane of a and b): C₁₁ = 174, C₁₂ = 69.4, C₁₃ = 84.8, C₂₂ = 178, C₂₃ = 70.5, C₃₃ = 167, C₄₄ = 28.9, C₅₅ = 45.2, C₆₆ = 52.6, C₁₅ = 2.6, C₂₅ = −0.1, C₃₅ = 4.6, C₄₆ = 4.4.", "A polycrystal, by Hill's mean: bulk modulus 108 GPa, shear modulus 43.7 GPa, Young's modulus 115 GPa, Poisson's ratio 0.32."]}, "run_times": {"this_calculation": ["Our DFT code, r²SCAN relaxation in a fixed cell for the elastic constants, 9 runs (36 atoms, 45 k-points, spin-polarised): from 81 s (5 steps) to 5.5 min (7 steps) on 16 vCPUs, summing to 26 min."]}}